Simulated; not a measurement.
{"formula": "Sr2Sn3Bi3", "space_group": "P-62m", "property": "plasma frequency and Fermi velocity", "method": {"name": "r²SCAN+rVV10", "program": "The DFT code and BoltzTraP2 26.3.1", "known_error": "In our tests on 28 metals, its plasma frequencies missed the measured ones by 13% in the median and were mostly too high, most of all in the magnets Fe and FeSn, at 1.7 and 2.6 times the measured."}, "notes": ["BoltzTraP2 interpolated the bands from 176 irreducible k-points. The sums over the Fermi surface are at 300 K, without spin–orbit coupling. The plasma frequency is Drude's, unscreened. All electrons are taken to have one mean free path λ, which isn't calculated. Correlations that make electrons heavier are left out."], "values": {"plasma_frequency_eV": 2.59, "rms_fermi_velocity_1e5_m_per_s": 4.53, "resistivity_times_mean_free_path_1e-16_ohm_m2": 35.8, "lowest_plasma_frequency_eV": 1.98, "highest_plasma_frequency_eV": 3.51, "resistivity_times_mean_free_path_along_best_axis_1e-16_ohm_m2": 21.1, "resistivity_times_mean_free_path_along_worst_axis_1e-16_ohm_m2": 54.7}, "structure": {"cell": {"a": 8.362, "c": 4.294}, "sites": [["Sr", "2c", "1/3", "2/3", 0], ["Sn", "3f", 0.2093, 0, 0], ["Bi", "3g", 0.6671, 0, 0.5]], "relaxed_in": "r²SCAN+rVV10", "starting_structure": "a calculated one from the Alexandria database"}, "ground_state": {"method": "r²SCAN+rVV10", "program": "dft", "energy_above_hull_meV_per_atom": 107, "magnetic_order": "none"}, "notes_on_the_results": {"notes": ["The plasma frequency is 1.98 eV in the ab plane and 3.51 along c, with a root mean square of 2.59. On their own k-mesh, these sums have 0.41 states per eV and atom at the Fermi level.", "The resistivity times λ is 54.7 × 10⁻¹⁶ Ω m² in the ab plane and 21.1 along c, with a harmonic mean of 35.8.", "The remaining notes are on the crystal's structure and ground state.", "Spin–orbit coupling takes the ground state's density of states at the Fermi level from 0.37 to 0.47 per eV per atom."]}, "run_times": {"this_property": ["r²SCAN+rVV10 single point with band energies (8 atoms, 225 k-points, bands at 42 k-points): 14 s on 4 vCPUs (AMD EPYC).", "r²SCAN+rVV10 single point with band energies, 4 runs (8 atoms, 225 k-points): from 10 s (bands at 80 k-points) to 22 s (bands at 320 k-points) on 16 vCPUs (AMD EPYC), summing to 62 s.", "BoltzTraP2, band interpolation and Boltzmann transport, 3 runs (8 atoms, 6 bands): from 3 s (42 irreducible k-points) to 4 s (80 irreducible k-points) on 4 vCPUs (AMD EPYC), summing to 10 s.", "Together these used 18 vCPU-minutes."]}}